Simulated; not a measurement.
{"formula": "AgRhSe2", "space_group": "R-3m", "property": "Seebeck coefficient against doping and temperature", "of": {"carriers": "holes"}, "method": {"name": "Boltzmann equation at a constant relaxation time, on r²SCAN's bands with spin–orbit coupling", "program": "The DFT code and BoltzTraP2 26.3.1", "known_error": "In our tests on 18 doped crystals with gaps under 1 eV in r²SCAN, it missed 76 measured coefficients by 24 μV/K in the median, and nine in ten by under 100."}, "notes": ["BoltzTraP2 interpolated the bands from 274 k-points that symmetry leaves distinct, and misses further points near the edges by about 1 meV.", "The undoped values hang on the gap, and the coefficient above all on the assumption that electrons and holes have the same relaxation time. At 300 K they hold only for a perfect crystal, since a real one's defects can outnumber so few carriers.", "Each mass is that of one parabolic band with as many holes and the same conductivity or Seebeck coefficient. Those are of the holes alone, and count the undoped crystal's own among them.", "The values without an axis are for grains of all orientations side by side.", "While one sign of carrier conducts, the coefficient depends on how the relaxation time changes with energy, and not on its length. The second set of values has scattering in proportion to the density of states, which in doped crystals missed measurements by more, nearly always falling short, and sometimes had the wrong sign.", "Doping only moves the Fermi level in the static crystal's bands, which is crude at 10²¹ per cm³. Phonon drag and polarons are left out, and whether the crystal can be so doped or so heated isn't calculated.", "The remaining notes are on the crystal's structure and ground state.", "r²SCAN puts Cu's and Ag's filled d levels too high, so such a compound's gap is typically 0.6 to 1.1 eV too narrow, and can close."], "caution": "Some of these results are doubtful; see the notes after them.", "values": {"net_doping_per_cm3": [1e+18, 1e+19, 1e+20, 1e+21], "seebeck_coefficient_microvolt_per_K": {"300 K": [523, 421, 229, 70], "600 K": [-280, -99, 285, 126], "900 K": [-228, -212, 66, 171]}, "seebeck_coefficient_with_scattering_by_density_of_states_microvolt_per_K": {"300 K": [199, 373, 193, 48], "600 K": [-334, -318, 174, 85], "900 K": [-248, -252, -186, 106]}, "seebeck_coefficient_by_axis_microvolt_per_K": {"a": {"300 K": [483, 453, 262, 90], "600 K": [-308, -153, 314, 155], "900 K": [-235, -220, 66, 198]}, "c": {"300 K": [546, 403, 210, 47], "600 K": [-237, -30, 258, 86], "900 K": [-217, -198, 66, 124]}}, "conductivity_over_relaxation_time_1e18_per_ohm_m_s": {"300 K": [0.016, 0.15, 1.5, 15], "600 K": [0.65, 0.47, 1.5, 14], "900 K": [3.3, 3.0, 2.3, 13]}, "conductivity_over_relaxation_time_by_axis_1e18_per_ohm_m_s": {"a": {"300 K": [0.0086, 0.076, 0.81, 12], "600 K": [0.59, 0.4, 1.1, 12], "900 K": [3.1, 2.8, 2.1, 13]}, "c": {"300 K": [0.03, 0.28, 2.8, 21], "600 K": [0.77, 0.62, 2.3, 17], "900 K": [3.8, 3.4, 2.9, 14]}}, "undoped_seebeck_coefficient_microvolt_per_K": {"300 K": -491, "600 K": -292, "900 K": -230}, "undoped_seebeck_coefficient_with_scattering_by_density_of_states_microvolt_per_K": {"300 K": -584, "600 K": -331, "900 K": -247}, "undoped_seebeck_coefficient_by_axis_microvolt_per_K": {"a": {"300 K": -565, "600 K": -317, "900 K": -237}, "c": {"300 K": -383, "600 K": -253, "900 K": -218}}, "undoped_conductivity_over_relaxation_time_1e18_per_ohm_m_s": {"300 K": 0.012, "600 K": 0.69, "900 K": 3.3}, "undoped_conductivity_over_relaxation_time_by_axis_1e18_per_ohm_m_s": {"a": {"300 K": 0.011, "600 K": 0.63, "900 K": 3.1}, "c": {"300 K": 0.014, "600 K": 0.81, "900 K": 3.8}}, "undoped_carriers_of_each_sign_per_cm3": {"300 K": 9.6e+16, "600 K": 6e+18, "900 K": 3.1e+19}, "fermi_level_below_the_valence_band_top_eV": {"300 K": [-0.12, -0.06, 0.01, 0.14], "600 K": [-0.2, -0.16, -0.05, 0.12], "900 K": [-0.22, -0.21, -0.12, 0.09]}, "conductivity_mass_in_electron_masses": {"300 K": [1.9, 1.9, 1.9, 1.9], "600 K": [2.0, 2.0, 2.0, 2.0], "900 K": [2.1, 2.1, 2.1, 2.1]}, "seebeck_mass_in_electron_masses": {"300 K": [2.7, 2.7, 2.7, 2.4], "600 K": [2.5, 2.5, 2.5, 2.4], "900 K": [2.5, 2.5, 2.5, 2.6]}, "highest_power_factor_over_relaxation_time_1e10_W_per_m_K2_s": {"300 K": 9.3, "600 K": 23, "900 K": 38}, "doping_at_that_power_factor_per_cm3": {"300 K": 3e+20, "600 K": 7e+20, "900 K": 1e+21}, "seebeck_coefficient_at_that_power_factor_microvolt_per_K": {"300 K": 139, "600 K": 148, "900 K": 171}, "gap_of_these_bands_eV": 0.32}, "structure": {"cell": {"a": 3.705, "c": 22.538}, "sites": [["Ag", "3a", 0, 0, 0], ["Rh", "3b", 0, 0, 0.5], ["Se", "6c", 0, 0, 0.1105]], "relaxed_in": "r²SCAN", "starting_structure": "a calculated one from the Alexandria database"}, "ground_state": {"method": "r²SCAN", "program": "dft", "energy_above_hull_meV_per_atom": 30, "magnetic_order": "none"}, "notes_on_the_results": {"notes": ["The undoped crystal's own electrons and holes change the coefficient by 10 μV/K or more up to 10¹⁸ per cm³ at 300 K, up to 10²⁰ at 600 K and up to 10²⁰ at 900 K, and the second set's often at heavier doping and lower temperature too. Those values, of which some even have their sign reversed, hang on the gap, and on giving electrons and holes the same relaxation time. r²SCAN usually makes a gap too narrow. HSE06 gives these bands a gap of 0.70 eV.", "The bands have a gap of 0.32 eV, against a gap of 0.42 eV without spin–orbit coupling.", "Within 0.3 eV of their top, the valence bands have maxima at the zone-boundary point k = (0, 0, 1.5) (one valley). Here k is in the reciprocal axes of the conventional cell. Valleys with a barrier of under 15 meV between them count as one.", "The highest power factor is sought among the dopings of 10¹⁷ to 10²¹ per cm³ that give the coefficient the carriers' own sign, and leave the Fermi level within 0.5 eV of the gap. At 900 K it is still rising at one of those limits."]}, "run_times": {"this_property": ["r²SCAN+SOC single point with band energies (4 atoms, 256 k-points, bands at 50 k-points): 15 s on 4 vCPUs (Intel Xeon).", "r²SCAN+SOC single point with band energies, 2 runs (4 atoms, 256 k-points): 8 s (bands at 103 k-points) and 12 s (bands at 161 k-points) on 16 vCPUs (Intel Xeon).", "BoltzTraP2, band interpolation and Boltzmann transport (4 atoms, 4 bands, 274 irreducible k-points): 5 s on 4 vCPUs (Intel Xeon).", "BoltzTraP2, band interpolation and search for valleys (4 atoms, 4 bands, 274 irreducible k-points): 4 s on 4 vCPUs (Intel Xeon).", "Together these used 6.9 vCPU-minutes."]}}